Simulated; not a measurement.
{"formula": "TaSe2", "space_group": "C2/m", "property": "plasma frequency and Fermi velocity", "method": {"name": "r²SCAN+rVV10", "program": "The DFT code and BoltzTraP2 26.3.1", "known_error": "In our tests on 28 metals, its plasma frequencies missed the measured ones by 13% in the median and were mostly too high, most of all in the magnets Fe and FeSn, at 1.7 and 2.6 times the measured."}, "notes": ["BoltzTraP2 interpolated the bands from 2143 irreducible k-points. The sums over the Fermi surface are at 300 K, without spin–orbit coupling. The plasma frequency is Drude's, unscreened. All electrons are taken to have one mean free path λ, which isn't calculated. Correlations that make electrons heavier are left out."], "structure": {"cell": {"a": 13.831, "b": 3.485, "c": 8.798, "beta": 110.4}, "sites": [["Ta", "2a", 0, 0, 0], ["Ta", "4i", 0.3477, 0, 0.6943], ["Se", "4i", 0.017, 0, 0.3079], ["Se", "4i", 0.3009, 0, 0.3688], ["Se", "4i", 0.356, 0, 0.9834]], "relaxed_in": "r²SCAN+rVV10", "starting_structure": "a calculated one from the Alexandria database"}, "values": {"plasma_frequency_eV": 2.73, "rms_fermi_velocity_1e5_m_per_s": 3.96, "resistivity_times_mean_free_path_1e-16_ohm_m2": 28.1, "lowest_plasma_frequency_eV": 1.44, "highest_plasma_frequency_eV": 4.16, "resistivity_times_mean_free_path_along_best_axis_1e-16_ohm_m2": 13.1, "resistivity_times_mean_free_path_along_worst_axis_1e-16_ohm_m2": 72.5}, "measured": ["Measured on TaSe2 (P63/mmc): plasma energy 0.746 eV (along c, from the spectral weight below 2,000 cm⁻¹, by infrared reflectivity, on a single crystal).", "Measured on TaSe2 (P63/mmc): plasma energy 0.746 eV (single crystal, along c, polarised reflectivity)."], "ground_state": {"method": "r²SCAN+rVV10", "program": "dft", "energy_above_hull_meV_per_atom": 20, "magnetic_order": "none"}, "notes_on_the_results": {"notes": ["The plasma frequency is 4.16 eV along b, 1.74 at 13° from the normal to the bc plane and 1.44 at 13° from c, with a root mean square of 2.73. On their own k-mesh, these sums have 0.40 states per eV and atom at the Fermi level.", "The resistivity times λ is 13.1 × 10⁻¹⁶ Ω m² along b, 59.9 at 14° from the normal to the bc plane and 72.5 at 14° from c, with a harmonic mean of 28.1.", "The remaining notes are on the crystal's structure and ground state.", "The crystal lies 20 meV per atom above another structure of this formula, a measured one (COD 2310532) in space group P6_3/mmc."]}, "run_times": {"this_property": ["r²SCAN+rVV10 single point with band energies, 8 runs (9 atoms, 240 k-points): from 14 s (bands at 121 k-points) to 44 s (bands at 1,071 k-points) on 16 vCPUs (Intel Xeon), summing to 3.8 min.", "BoltzTraP2, band interpolation and Boltzmann transport, 4 runs (9 atoms, 5 bands): from 3 s (121 irreducible k-points) to 18 s (2,143 irreducible k-points) on 4 vCPUs (Intel Xeon), summing to 28 s.", "Together these used 63 vCPU-minutes."]}}